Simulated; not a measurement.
{"formula": "Ni2RhIr3", "space_group": "C2/c", "property": "magnetocrystalline anisotropy and orbital moments", "method": {"name": "r²SCAN with spin–orbit coupling, in the projected form, by second variation, summed by tetrahedra, without the spins' canting", "program": "dft", "known_error": "On 20 ferromagnetic metals in our tests, given their measured structures and orders, it had the measured easy direction for 16 and the anisotropy constant within a factor of two for 10, but another order can reverse its sign. r²SCAN has no unique form for spins that can tilt. On 60 random magnets with small cells, in the DFT code but with smearing, older PAW data and coarser k-meshes, the spin–orbit part in its multicollinear form, which we trust less, differed from the projected form's by a median of 21%, and had the other sign for 6."}, "notes": ["With so heavy an element, second variation can be a third off a self-consistent result.", "The anisotropy is for 0 K, and includes the dipolar energy. We haven't tested the orbital moments against measurements.", "An element's sites are numbered as they come in the structure."], "caution": "Some of these results are doubtful; see the notes after them.", "values": {"anisotropy_constant_MJ_per_m3": 0.2, "anisotropy_energy_meV_per_magnetic_atom": 0.048, "easy_axis": "b", "hard_axis": "[1 0 −0.12]", "direction_is_clear_of_the_k_point_error": false, "spin_magnetisation_T": 0.12, "orbital_moments_μB": {"spins along b": {"Ni": 0.014, "Rh": 0.013, "Ir1": 0.005, "Ir2": -0.002}, "spins along [0.02 0 1]": {"Ni": 0.01, "Rh": 0.015, "Ir1": 0.009, "Ir2": -0.002}}}, "structure": {"cell": {"a": 12.927, "b": 5.25, "c": 4.599, "beta": 90.38}, "sites": [["Ni", "8f", 0.1685, 0.1233, 0.0844], ["Rh", "4e", 0, 0.8754, 0.25], ["Ir", "4e", 0, 0.3709, 0.25], ["Ir", "8f", 0.1692, 0.3768, 0.5826]], "relaxed_in": "r²SCAN", "starting_structure": "a calculated one from the Alexandria database"}, "ground_state": {"method": "r²SCAN", "program": "dft", "energy_above_hull_meV_per_atom": 37, "magnetic_order": "ferromagnetic", "kind_of_order_is_decided_in_this_method": false}, "notes_on_the_results": {"notes": ["Spin–orbit coupling is added to the collinear state by second variation. In r²SCAN the spin moments within atomic spheres are Ni 0.31, Rh 0.10, Ir1 0.03, Ir2 0.06 μB.", "The easiest direction comes out as b. Spins along [0.02 0 1] cost 0.048 meV per magnetic atom more, and along [1 0 −0.12], the hardest, 0.307. The barrier between the first two is K = 0.197 MJ/m³, to within about 0.133 from the k-points and how they are summed. K is too near its error, so which direction is easier isn't settled.", "In meV per magnetic atom, the energy along [0.02 0 1] less that along b is made of +0.063 from spin–orbit coupling in second variation with smearing, −0.015 from removing the smearing and +0.000 from the dipolar fields between the atoms (without a sample's shape). Half the change in each element's spin–orbit energy is Ni +0.001, Rh +0.022, Ir +0.104. That splits what two elements cause together equally between them, and would add up to the first part if second order were exact. Here the shares add up to +0.126, which is far from it, so they are at best a rough guide to which element causes the anisotropy.", "Orbital moments are means over a site's atoms, projected on orthogonalised (Löwdin) atomic orbitals, in second variation, and positive where parallel to the atom's spin.", "The anisotropy field 2|K|/M would be 4.0 T and the hardness 4.04, but no field, magnetic hardness or energy product is given as a value, since K's sign isn't settled.", "The dipolar part is summed over the spin density of the run without spin–orbit coupling. It leaves out each atom's field on itself, taking an atom to be all the points that lie nearest to it.", "In its projected form, r²SCAN sees the spin density only along the direction that is being tested, so a tilt of the spins away from that direction has no exchange field. Symmetry lets the spins cant when they lie along some of these directions. The projected form leaves out the energy of that canting, which can exceed the whole anisotropy, and reverse its sign.", "The finest k-mesh has 6,912 points. The directions' energies are summed on it by tetrahedra, which have no smearing but converge more slowly with the k-mesh. The density, the spin and orbital moments and the elements' shares have a Gaussian smearing of 0.1 eV. The PAW data and the cutoff, of 627 eV, are the defaults of the DFT code.", "The remaining notes are on the crystal's structure and ground state.", "The magnetic order is undecided, since the lowest states are too close to rank with confidence. DFT often gives a metal weak moments that the real one lacks, so this one's may not be real."]}, "run_times": {"this_property": ["r²SCAN single point (12 atoms, 256 k-points, spin-polarised): 37 s on 8 vCPUs (Intel Xeon).", "NumPy and SciPy, dipolar sum over the spin density: 5 s on 8 vCPUs (Intel Xeon).", "r²SCAN single point with force-theorem magnetic anisotropy, continued from the converged state, 3 runs (12 atoms, 256 k-points, spin-polarised): from 1.7 min to 21 min (6,912-point k-mesh for the non-self-consistent bands) on 8 vCPUs (Intel Xeon), summing to 28 min.", "Together these used 3.8 vCPU-hours."]}}